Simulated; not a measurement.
{"formula": "InSb", "space_group": "F-43m", "property": "sound speeds, the Debye temperature, and rough estimates of the thermal conductivity", "method": {"name": "Christoffel's equation for sound, starting from the crystal as relaxed in vdW-DF2", "program": "VASP 6.6.1", "run_in": "vdW-DF2", "by_quantity": ["Debye temperature, longitudinal speed of sound, transverse speed of sound: vdW-DF2, from the elastic constants"], "in_general": "The elastic constants, from strained cells in the ground state's own method, give the speeds and the Debye temperature. Cahill's model gives the conductivity of a glass, and Slack's formula a rough one for the crystal, with no scattering calculated and the anharmonicity guessed from Poisson's ratio. In our test on 51 measured crystals, with r²SCAN's elastic constants, Slack's was typically off by a factor of 2.6, either way. The ground state's own program gives the stresses. Our own scripts fit the elastic constants to them, and apply the published formulas."}, "values": {"longitudinal_sound_speed_of_a_polycrystal_in_km/s": 3.15, "shear_sound_speed_of_a_polycrystal_in_km/s": 1.78, "Debye_mean_of_the_sound_speeds_in_km/s": 1.97, "highest_sound_speed_in_any_direction_in_km/s": 3.36, "lowest_sound_speed_in_any_direction_in_km/s": 1.45, "acoustic_impedance_of_a_polycrystal_in_MRayl": 15.5, "Debye_temperature_from_the_elastic_constants_in_K": 171, "least_lattice_thermal_conductivity_at_300_K_by_Cahill's_model_in_W/(m_K)": 0.31, "lattice_thermal_conductivity_at_300_K_by_Slack's_formula_in_W/(m_K)": null}, "structure": {"cell": {"a": 6.842}, "sites": [["In", "4a", 0, 0, 0], ["Sb", "4c", 0.25, 0.25, 0.25]], "relaxed_in": "vdW-DF2", "starting_structure": "a measured one from the Crystallography Open Database"}, "notes_on_the_results": {"notes": ["Sound, from the elastic constants by VASP's vdW-DF2: in a polycrystal 3.15 km/s lengthwise and 1.78 in shear, from a bulk modulus of 28.0 GPa, a shear modulus of 15.6 GPa and a density of 4.91 g/cm³. Its acoustic impedance is 15.5 MRayl.", "The three waves' speeds in km/s are 2.92, 2.05 and 2.05 along a. Over all directions they range from 1.45 to 3.36.", "Debye temperature: 171 K, from a mean speed of 1.97 km/s, which is over the single crystal's directions and weights the slowest waves most.", "Cahill's model gives 0.31 W/(m K) at 300 K for the conductivity that its lattice would have as a glass, which is roughly the least that it could have.", "In vdW-DF2 it is a metal, whose electrons carry and scatter heat, so Slack's estimate is left out."]}, "run_times": {"this_calculation": ["The learned potential PET-OMat, finite-difference Hessian to precondition DFT's relaxation, 2 runs (2 atoms): 10 s each on 4 vCPUs (AMD EPYC).", "VASP, vdW-DF2 relaxation in a fixed cell for the elastic constants, 2 runs (2 atoms, 17×17×17 k-mesh, 3 steps): 4.7 to 5.4 min each on 16 vCPUs (AMD EPYC).", "Together these used 2.7 vCPU-hours."]}}